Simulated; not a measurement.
{"film": "amorphous In–Ga oxide (In:Ga = 1:5)", "defect": "an oxygen vacancy", "method": "Plane-wave PAW DFT in VASP 6.6.1, with the potentials In_d, Ga_d_GW, Zn, O and H, at 450 eV, in a periodic amorphous cell of about 72 metal atoms, made self-consistent at the one k-point (¼, ¼, ¼). Each run begins with a rough one in PBEsol, which in a charged cell gives a BRMIX warning, as it starts from neutral atoms. Every run is a single point at a structure that r²SCAN relaxed in our DFT code, in a cell that a learned potential had quenched. A defect's structure is a minimum from a search about one site. It needn't be the lowest there, nor its charge the stable one. The cell has one defect for about 100 O, and a uniform background cancels any charge. Its O are matched to the perfect film's by the least movement, which also names any vacant site, and a distance from the defect is from the nearest of that site and its H. r²SCAN and LAK are meta-GGAs, and HSE06 is a screened hybrid. A quadrupole coupling, as NMR sees it, is C_Q = eQV_zz/h, where V_zz is the largest principal value in size of the electric field gradient at the nucleus, with the atoms at rest and no spin. η is that tensor's asymmetry, from 0 to 1, and near 1 the sign of C_Q means little. Q is 2.85783 for ²H, −25.58 for ¹⁷O, 772 for ¹¹⁵In, 107 for ⁷¹Ga and 122 for ⁶⁷Zn, in mb (Pyykkö, Mol. Phys. 116, 1328, 2018), the last good to 8%. The cores are frozen, so their polarisation is left out. The atoms described are any H, any hydroxyl's O, the nearest metal to any H on metal and, where electrons are trapped, the nearby metal or pair of metals whose spheres gain most s electrons in r²SCAN. Beside an H, those must also match the metals that hold the electrons in our DFT code. If that leaves no O or no metal, the most changed one is added, which is that within 4 Å whose 1s level the defect moves most, up or down. In, Ga and Zn count as bonded to O within 2.65, 2.35 and 2.5 Å, and to H within 2.45, 2.2 and 2.25, and H to O within 1.3.", "film's_making": "The film is modelled by 8 cubic, periodic and stoichiometric cells of 180 atoms, with no surface and no hydrogen of their own. A learned potential cooled each from a melt, at 10 K/ps from 1,900 to 700 K, at no pressure. r²SCAN relaxed the cells to zero pressure, though a cube keeps a shear stress of about 1 GPa, and aged them: it put a vacancy (neutral, and +2) or a proton at each O, or a hydride beside each metal atom, relaxed, undid that and relaxed again, and kept any form that was over 0.04 eV lower with no O–O or metal–metal bond. A wider search can still find lower ones. A sputtered or ALD film isn't made so, and its structure may differ.", "known_errors": "Against PySCF's r²SCAN with all electrons in 11 small molecules, the gradients at In, Ga and Zn were on average 10 to 12% too small with the usual potentials, and 2 to 4% with semicore ones, which free the next s and p shells. With either they were about 4% too small at O, and 3% too large at H. In four cells of amorphous InGaZnO₄, semicore potentials raised In's by 10%, Ga's by 9% and Zn's by 4%. No value here is corrected for that. In five defects' cells with the usual potentials, a cutoff of 600 eV or four k-points moved an element's in r²SCAN by under 1% on average. No larger cell was tried, and no second code has repeated a film.", "lab_check": "Against seven measured couplings of Zn, Ga and O in crystalline oxides and hydroxides, r²SCAN's median miss was 20%, which misses our bar of 15%, LAK's 20% and HSE06's 18%. r²SCAN's were 20 to 26% too small at three Ga, 43% at the one Zn, and up to 17% too large at three O. With semicore potentials, which we tried afterwards, its median miss was 18%. We found none at In or H, or in a film.", "series": "Quadrupole couplings: oxygen vacancies in amorphous In–Ga oxide (In:Ga = 1:5)", "cell": {"name": "cell 6, site 101", "atoms_with_no_defect": "In12 Ga60 O108", "side_Å": 13.13, "film's_density_g/cm³": 5.5}, "charge": "+2", "metals_about_the_vacant_site_in_the_perfect_film": "InGa2", "atoms_within_4_Å_of_the_defect_or_described_below,_by_their_numbers_in_this_cell,_xyz_in_Å": "the vacant site: 0.00 0.00 0.00; O 142: -1.10 -0.11 -0.94; Ga 22: -1.48 -0.11 0.91; Ga 24: -0.11 0.91 -2.10; O 98: 1.60 -1.60 0.50; O 88: -0.36 -1.09 2.07; In 5: 1.97 0.16 1.57; O 86: 0.61 1.81 1.67; O 132: -0.05 2.62 -1.37; Ga 39: 0.33 -2.67 1.36; O 128: 2.81 1.27 -0.03; O 108: 1.50 0.38 -2.68; O 164: -2.96 -1.15 0.46; O 130: -2.40 1.28 1.70; Ga 34: 0.24 3.18 0.41; Ga 57: -2.50 -1.69 -1.28; O 104: -0.40 -3.52 -0.11; Ga 26: 3.04 0.64 -1.74; O 175: -1.15 -2.24 -2.64; Ga 23: 2.86 -2.32 -0.63; Ga 48: 0.03 -3.46 -1.89; O 141: 1.45 0.15 3.69", "about_this_form": ["A wider search in r²SCAN has since found a lower form at this site and charge."], "nuclei": [{"nucleus": "¹⁷O of atom 142", "is": "the most changed O within 4 Å", "neighbours_(and_how_many_O_each_metal_has)": "Ga at 1.83 Å (4 O), Ga at 1.89 Å (4 O), Ga at 2.14 Å (5 O)", "from_the_defect_Å": 1.45, "in_the_perfect_film": "Ga at 1.81 Å (4 O), Ga at 1.86 Å (4 O), Ga at 2.11 Å (5 O)", "moved_from_there_Å": 1.35, "in_the_perfect_film_in_r²SCAN": {"C_Q_MHz": 4.44, "η": 0.74}, "C_Q_MHz": {"r²SCAN": 5.85, "LAK": 5.47, "HSE06": 6.04}, "η": {"r²SCAN": 0.76, "LAK": 0.78, "HSE06": 0.77}}, {"nucleus": "⁷¹Ga of atom 24", "is": "the most changed metal within 4 Å", "neighbours": "O at 1.80, 1.83, 1.86 and 2.05 Å; nearest metal In at 3.02 Å", "from_the_defect_Å": 2.29, "in_the_perfect_film": "O at 1.81, 1.81, 1.84 and 1.86 Å; nearest metal In at 2.94 Å", "moved_from_there_Å": 0.61, "in_the_perfect_film_in_r²SCAN": {"C_Q_MHz": -16.9, "η": 0.5}, "C_Q_MHz": {"r²SCAN": 28.7, "LAK": 28.7, "HSE06": 29.8}, "η": {"r²SCAN": 0.68, "LAK": 0.68, "HSE06": 0.69}}], "other_atoms_within_4_Å": {"columns": "the atom (and its neighbours), its distance from the defect in Å, C_Q in MHz in the perfect film in r²SCAN, the same here in r²SCAN, LAK and HSE06, and η here in r²SCAN", "rows": ["Ga 22 (4 O) 1.75 -15.5 11.0 11.1 11.5 0.52", "O 98 (InGa2) 2.31 6.12 5.14 4.75 5.39 0.39", "O 88 (Ga3, was InGa3) 2.37 5.32 5.64 5.40 5.74 0.37", "In 5 (5 O, was 6 O) 2.52 -179 256 253 268 0.37", "O 86 (In2Ga) 2.54 4.80 4.51 4.24 4.74 0.67", "O 132 (InGa2) 2.96 5.37 5.80 5.32 6.06 0.75", "Ga 39 (4 O, was 5 O) 3.02 -10.1 14.3 14.5 14.8 1.00", "O 128 (InGa2) 3.09 5.45 4.87 4.59 5.02 0.51", "O 108 (InGa2) 3.10 4.48 4.20 3.92 4.40 0.91", "O 164 (InGa2) 3.20 4.90 4.14 3.89 4.30 0.52", "O 130 (InGa2) 3.21 4.28 -4.68 -4.49 -4.78 0.94", "Ga 34 (4 O) 3.22 21.2 -19.6 -19.6 -20.7 0.86", "Ga 57 (5 O) 3.28 13.1 15.9 16.0 16.4 0.72", "O 104 (Ga3) 3.54 5.20 5.11 4.77 5.33 0.51", "Ga 26 (4 O) 3.56 5.3 7.1 7.1 7.3 0.91", "O 175 (Ga3) 3.65 6.15 6.07 5.65 6.32 0.29", "Ga 23 (5 O) 3.74 23.5 15.7 15.8 16.3 0.55", "Ga 48 (4 O) 3.95 -12.0 9.3 9.2 9.5 0.78", "O 141 (In2Ga2) 3.97 -2.07 2.04 1.93 2.11 0.97"]}, "run_times": ["r²SCAN ground state, with core levels and field gradients, in VASP, 2 runs (179 to 180 atoms): 471 to 748 s each on 16 vCPUs (AMD EPYC, Intel Xeon).", "LAK ground state, with core levels and field gradients, in VASP (179 atoms): 1,404 s on 16 vCPUs (Intel Xeon).", "HSE06 ground state, with core levels and field gradients, in VASP (179 atoms): 3,523 s on 16 vCPUs (AMD EPYC)."]}